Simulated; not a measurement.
{"step": "CH3CH(CH3)NH2* → CH3CH(CH3)NH* + H*", "face": "θ-CuAl₂(101)", "about": "Part of a network of reactions for the thermal atomic layer deposition of CuAl2 on itself. The slab was cut from the crystal at rev-vdW-DF2's lattice (a = 6.044, c = 4.870 Å), and is 6.3 Å thick, with its lowest 42% of atoms held and Al and Cu outermost. In rev-vdW-DF2 its surface energy is 20% above that of the lowest face that was tried, (001), at chemical potentials midway between those of the film's equilibria with its two neighbouring solids. In rev-vdW-DF2's tests of this slab with Cl, CO and an adatom, a finer k-mesh than the energies' moved an energy of adsorption by up to 0.03 eV (2.5%), a wider cell (where the site was the same) by 0.01 eV (1.1%), and more held layers by 0.11 eV (10.4%), where the percentages are of those energies' mean size. By rev-vdW-DF2's static energies this ending would take up more Al even at the film's Al-poor limit, so a lone fragment here binds to a face that would probably be partly covered. The film is taken to be this form of the crystal, though it may grow in another, or be amorphous.", "method": "Plane-wave PAW DFT in our DFT code. rev-vdW-DF2 made the structures and vibrations, from starts that learned potentials proposed, and r²SCAN+rVV10, optB88-vdW and RPBE are single points on those structures. optB88-vdW is close kin to rev-vdW-DF2, so their agreement shows little, and RPBE has no dispersion, so it binds large fragments too weakly. A star marks what is adsorbed. Each fragment is alone in its cell on a clean face, where a film that grows is crowded and rough. Energies are electronic, with no zero-point energy unless they say so. The slab is Al48Cu24, with its lowest 30 atoms held, in a cell of 1.41 nm² by 25 Å, with a dipole correction. Its k-mesh is 2×2 shifted for structures and 3×3 shifted for energies, which are extrapolated from a Gaussian smearing of 0.2 eV. Each energy had a search for lower electronic states. rev-vdW-DF2's also tested for a magnet, and the other methods have spin only where it found one. Wavenumbers are with the slab held still, so by the reduced mass the stretch of a bond to one of its atoms is too low, by up to about half where that atom is much the lighter. Reactants and products are each at their lowest found, and apart, from runs that aren't among those timed here. Free molecules and solids were relaxed in rev-vdW-DF2 too, in cells and meshes of their own, and each method has one cutoff for them and the slab. Atoms count as bonded within 1.22 times the sum of their covalent radii plus 0.1 Å, and hollows of different stacking aren't told apart.", "search": "The learned potential PET-MAD began 18 scans and 40 guesses with the bonds half made, and refined the lowest, which it also tried at 24 other places. Another learned potential climbed from 32 copies of the lowest tops. DFT tried 4 of the lowest paths, and a lower one may exist. Moves between sites and conformers are taken to be faster than the step. One calculator jumped between all these structures, which is the likely cause of any warning on its trajectory's energy.", "known_errors": ["Against 15 barriers of small molecules on Ru, Rh, Ir and NiAl, derived from measurements (three are those of functionals that match molecular beams, one of them RPBE), the mean absolute error was 0.41 eV (46% of the mean size) in rev-vdW-DF2, 0.50 (55%) in r²SCAN+rVV10, 0.35 (39%) in optB88-vdW and 0.16 (18%) in RPBE. On average rev-vdW-DF2 put the 7 from the gas 0.56 eV (77%) too low, the 5 splittings on the surface 0.29 eV (31%) too low and the 3 recombinations 0.28 eV (22%) too high. In rev-vdW-DF2, 29 differences between them of over 0.2 eV (0.87 on average) were 58% off, and 86% had the right sign. So rev-vdW-DF2 missed our pass mark (0.2 eV and 25%, with differences under 50% off and 85% right in sign). RPBE met it. Trends between faces are barely tested. No measured case had a halogen, a precursor or a large ligand, or was on Mo or a silicide.", "A random 162 steps were searched again on PET-MAD alone, about three times as hard and from another seed. In rev-vdW-DF2 its top was over 0.1 eV lower (about 14% of a typical barrier) in 24, and that much higher in 11. Only 10 of the lower ones were converged saddles that lead to the products, and those were at most 0.5 eV lower.", "As a test of the program alone, VASP made r²SCAN+rVV10 single points on the same structures for 1099 steps of smaller fragments without spin. Its barriers differed from our DFT code's by a mean 0.004 eV (0.6% of their mean size), and by at most 0.03."], "outcome": "The top is a saddle that was converged on DFT's forces, with a negative curvature along its mode. DFT relaxations from its two sides gave the structures before and after it. Those could stop at 0.05 eV/Å, so either may be a shelf and no true minimum.", "top_above_the_reactants_eV": {"rev-vdW-DF2": 1.02, "r²SCAN+rVV10": 1.16, "optB88-vdW": 1.01, "RPBE": 1.17, "range": "0.16 eV, 15% of their mean size (0.15 eV without RPBE)"}, "top_above_the_free_molecule_eV": {"rev-vdW-DF2": -0.16, "r²SCAN+rVV10": -0.2, "optB88-vdW": -0.19, "RPBE": 0.66, "range": "0.86 eV, 284% of their mean size (0.04 eV without RPBE)", "signs": "differ, but only by RPBE's"}, "reaction_energy_eV": {"rev-vdW-DF2": -0.26, "r²SCAN+rVV10": -0.41, "optB88-vdW": -0.3, "RPBE": -0.12, "range": "0.29 eV, 106% of their mean size (0.15 eV without RPBE)", "signs": "agree"}, "rates": {"about": "By transition-state theory, at kT/h over the highest in free energy of the top and the two sides, with no tunnelling, diffusion or count of equivalent paths. Where two fragments meet, a constant is per site, and is to be multiplied by both coverages. The adsorbate's atoms vibrate harmonically on a rigid slab, with imaginary modes and those under 50 cm⁻¹ raised to that, which understates the entropy of what is loosely bound.", "°C": [200, 300, 400], "forward": {"rev-vdW-DF2_zero_point_change_to_the_top_eV": -0.25, "rev-vdW-DF2_prefactor_over_the_top_at_300_°C_per_s": "4.4e+12", "log10_rate_constant_per_s": {"rev-vdW-DF2": [4.4, 5.9, 7.0], "r²SCAN+rVV10": [2.9, 4.7, 5.9], "optB88-vdW": [4.5, 6.0, 7.0], "RPBE": [2.8, 4.6, 5.9], "range": [1.7, 1.4, 1.1], "range_without_RPBE": [1.6, 1.3, 1.1]}}, "backward": {"rev-vdW-DF2_zero_point_change_to_the_top_eV": -0.09, "rev-vdW-DF2_prefactor_over_the_top_at_300_°C_per_s": "1.3e+13", "log10_rate_constant_per_s": {"rev-vdW-DF2": [0.4, 2.7, 4.3], "r²SCAN+rVV10": [-2.7, 0.1, 2.1], "optB88-vdW": [0.0, 2.4, 4.0], "RPBE": [0.3, 2.6, 4.2], "range": [3.1, 2.6, 2.2], "range_without_RPBE": [3.1, 2.6, 2.2]}}, "from_the_gas": {"about": "Of an ideal gas that is trapped at every collision, and then either leaves or takes this step, on 15 sites a nm².", "collisions_per_site_and_s_at_10_Pa": [11000.0, 9500.0, 8800.0], "log10_chance_per_collision": {"rev-vdW-DF2": [-0.9, -1.3, -1.6], "r²SCAN+rVV10": [-0.6, -1.0, -1.4], "optB88-vdW": [-0.6, -1.1, -1.4], "RPBE": [-9.6, -8.5, -7.7], "range": [9.0, 7.5, 6.3], "range_without_RPBE": [0.3, 0.3, 0.2]}}}, "in_rev-vdW-DF2": {"apart": {"CH3CH(CH3)NH2*": "N to 1 Al", "CH3CH(CH3)NH*": "N to 1 Al and 1 Cu", "H*": "H to 1 Al and 1 Cu"}, "along_the_path": {"before": {"eV_against_the_top_on_the_structures_mesh": -1.05, "parting_N11–H12_Å": 1.04, "bonded": "N to 1 Al"}, "top": {"eV_against_the_top_on_the_structures_mesh": 0.0, "parting_N11–H12_Å": 1.67, "bonded": "N to 1 Al; H to 1 Cu"}, "after": {"eV_against_the_top_on_the_structures_mesh": -0.75, "parting_N11–H12_Å": 4.11, "bonded": "N to 1 Al; H to 1 Al and 1 Cu"}}, "at_the_top": {"bonds_to_the_slab_Å": {"N11–Al(s)": [1.9], "H12–Cu(s)": [1.76]}, "own_bonds_Å": {"C1–C5": 1.53, "C5–C7": 1.53, "C5–N11": 1.47}, "bader_charge_e": -0.71, "bader_charges_e": {"C1": 0.02, "C5": 0.35, "C7": 0.02, "N11": -1.31}, "work_function_eV": {"clean": 4.6, "with_it": 4.17}, "d_band_centre_of_the_bonded_atoms_when_clean_eV": -3.3, "largest_move_of_a_slab_atom_Å": 0.71, "wavenumbers_cm-1": "952i 46 58 68 142 227 236 247 294 390 461 479 592 773 805 852 897 924 949 1064 1112 1143 1247 1289 1345 1348 1365 1422 1430 1443 1449 2826 2913 2930 2980 2994 3001 3016 3335", "structure_Å": "C1 0.00 0.00 3.16; H2 0.51 -0.72 3.81; H3 -0.58 -0.57 2.41; H4 -0.71 0.58 3.77; C5 1.01 0.92 2.47; H6 1.68 0.29 1.85; C7 1.87 1.68 3.48; H8 2.62 2.29 2.97; H9 1.25 2.33 4.11; H10 2.40 0.97 4.14; N11 0.36 1.86 1.54; H12 1.63 2.61 0.77; H13 -0.02 2.66 2.07; Al(s) -0.75 1.40 0.07; Cu(s) 3.09 2.64 -0.23"}}, "notes": ["No barrier was sought between the gas and its adsorbed state."], "run_times": ["a search for a fragment's poses with the learned potential PET-MAD (85 atoms): 516 s on 16 vCPUs (AMD EPYC).", "a search for a step's saddles with the learned potential PET-MAD (85 atoms): 1,466 s on 16 vCPUs (Intel Xeon).", "rev-vdW-DF2 search for a saddle and its ends in our DFT code, with the learned potential PET-MAD choosing the steps, 2 runs (85 atoms): 437 to 1,301 s each on 16 vCPUs (AMD EPYC).", "rev-vdW-DF2 relaxation of a slab in our DFT code (72 atoms): 53 s on 16 vCPUs (Intel Xeon).", "rev-vdW-DF2 single point on a slab in our DFT code, with a search for lower electronic states, 3 runs (72 to 85 atoms): 18 to 295 s each on 16 vCPUs (AMD EPYC, Intel Xeon).", "r²SCAN+rVV10 single point on a slab in our DFT code, with a search for lower electronic states, 2 runs (72 to 85 atoms): 255 to 322 s each on 16 vCPUs (Intel Xeon).", "optB88-vdW single point on a slab in our DFT code, with a search for lower electronic states, 2 runs (72 to 85 atoms): 32 to 45 s each on 16 vCPUs (AMD EPYC, Intel Xeon).", "RPBE single point on a slab in our DFT code, with a search for lower electronic states, 2 runs (72 to 85 atoms): 27 to 29 s each on 16 vCPUs (AMD EPYC).", "searches for saddles and their ends with a learned potential, and not DFT (85 atoms): 20 s on one shared H100.", "rev-vdW-DF2 force constants of an adsorbate by finite differences in our DFT code, 3 runs (85 atoms): 519 to 811 s each on 16 vCPUs (Intel Xeon)."]}